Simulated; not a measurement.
{"formula": "TiFeCoAl", "space_group": "F-43m", "property": "Pockels effect", "method": {"name": "r²SCAN perturbation theory for χ⁽²⁾, the Raman tensors, the Born charges and the vibrations at Γ, in a clamped cell at 0 K and at low optical frequency", "program": "The DFT code, with our own scripts for combining those by Veithen, Gonze and Ghosez's formula", "known_error": "The error of these figures isn't known, since our tests against measurement counted no such run."}, "notes": ["A direction in square brackets is a lattice vector's.", "The remaining notes are on the crystal's structure and ground state.", "In an intermetallic compound, boride, carbide or silicide of a transition metal, the gap in r²SCAN can be too wide as well as too narrow."], "caution": "Some of these results are doubtful; see the notes after them.", "values": {"largest_r_pm_per_V": null, "largest_n3r_pm_per_V": null, "largest_n3r_over_the_permittivity_along_the_field_pm_per_V": null}, "structure": {"cell": {"a": 5.761}, "sites": [["Ti", "4a", 0, 0, 0], ["Fe", "4c", 0.25, 0.25, 0.25], ["Co", "4d", 0.75, 0.75, 0.75], ["Al", "4b", 0.5, 0.5, 0.5]], "relaxed_in": "r²SCAN", "starting_structure": "a calculated one from the Materials Project"}, "ground_state": {"method": "r²SCAN", "program": "dft", "energy_above_hull_meV_per_atom": 0, "magnetic_order": "none"}, "notes_on_the_results": {"notes": ["This run failed a check, so its figures are only in these notes, as calculated, and aren't given as values. In r²SCAN the least direct gap is only 0.44 eV, under our limit of 0.7 eV, below which a response of third order depends strongly on the gap, and may not be converged.", "The electrons' response keeps r²SCAN's own gap, which is about 0.4 eV on its k-mesh, though a mesh can miss the band edges. The cell is clamped, as above its acoustic resonances, so the part that a piezoelectric strain adds is left out.", "r in pm/V, with its electrons' and its ions' parts in brackets, and x, y and z along a, b and c: r₄₁ = +0.55 (+0.54, +0.02), and symmetry gives the rest.", "The largest coefficient for any polarisation of the light and direction of the field is 0.64 pm/V, for light polarised along [111] and a field along [111]. The clamped permittivity along that field is 53.0.", "Of that coefficient, taken as positive, the electrons give +0.62 pm/V and the ions +0.02. The ions' largest parts come from the vibrations at 286 cm⁻¹ (+0.15 pm/V, with its kinetic energy 66% on Co, 19% on Ti and 13% on Fe) and 298 cm⁻¹ (−0.14 pm/V, with 52% on Fe and 48% on Ti).", "The electrons' refractive index n at low frequency is 5.962. A field E changes the refractive index n by −n³rE/2.", "The product n³r reaches 135 pm/V, for about the same light and field as r.", "The ratio of n³r to the clamped permittivity along the field reaches 2.55 pm/V, for about the same light and field as r."]}, "run_times": {"this_property": ["r²SCAN DFPT Raman tensors and χ⁽²⁾ with their ground state (4 atoms, 6×6×6 k-mesh, 13×13×13 k-mesh for the density and further k-points of its own for the field's response): 76 s on 16 vCPUs (AMD EPYC).", "r²SCAN DFPT Γ-point phonons, permittivity and Born charges with their ground state (4 atoms, 9×9×9 k-mesh, 16×16×16 k-mesh for the density and further k-points of its own for the field's response): 2.5 min on 4 vCPUs (Intel Xeon).", "Together these used 30 vCPU-minutes."]}}